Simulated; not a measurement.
{"formula": "Bi2ZnB2O7", "space_group": "Pba2", "property": "elastic stiffness", "method": {"name": "r²SCAN, from the stresses under strains of about 1% with the atoms relaxed, at 0 K", "program": "dft", "known_error": "In our tests of r²SCAN on semiconductors and insulators without moments, the bulk modulus was typically 6% from the measured one (167 crystals), and the shear modulus 4%, mostly too high (57)."}, "notes": ["The constants are the independent ones, in Voigt's notation, with x along a and y in the plane of a and b.", "The first three moduli are a polycrystal's, as Hill's means of Reuss's and Voigt's bounds, and they give the sound speeds and the Debye temperature. The hydrostatic bulk modulus is a single crystal's, in the limit of zero pressure. The minimum conductivity is Cahill's estimate of what vibrations alone would carry in the same solid fully disordered, at high temperature, and isn't the crystal's.", "An elastically stable crystal can still have unstable vibrations.", "The values leave out spin–orbit coupling.", "The remaining notes are on the crystal's structure and ground state.", "With spin–orbit coupling a gap in r²SCAN is usually too narrow, so it needn't be nearer the real one than the gap without."], "caution": "The crystal's structure or ground state is in some doubt; see the notes after the results.", "structure": {"cell": {"a": 10.832, "b": 11.007, "c": 4.903}, "sites": [["Bi", "4c", 0.0155, 0.1873, 0], ["Bi", "4c", 0.1801, 0.5326, -0.0025], ["Zn", "4c", 0.241, 0.2597, 0.5087], ["B", "4c", 0.0151, 0.6271, 0.4552], ["B", "4c", 0.1158, 0.9801, 0.495], ["O", "2a", 0, 0, 0.6196], ["O", "2b", 0, 0.5, 0.3651], ["O", "4c", 0.0214, 0.6411, 0.751], ["O", "4c", 0.086, 0.298, 0.3315], ["O", "4c", 0.1306, 0.672, 0.3134], ["O", "4c", 0.1346, 0.0233, 0.2399], ["O", "4c", 0.198, 0.9157, 0.6429], ["O", "4c", 0.2, 0.175, 0.8421]], "relaxed_in": "r²SCAN", "starting_structure": "a measured one from the Crystallography Open Database"}, "values": {"bulk_modulus_GPa": 103, "shear_modulus_GPa": 49.1, "young_modulus_GPa": 127, "poisson_ratio": 0.29, "elastically_stable": true, "elastic_constants_GPa": {"C11": 174, "C12": 65.4, "C13": 72.3, "C22": 133, "C23": 88.1, "C33": 180, "C44": 58.8, "C55": 57.7, "C66": 48.7}, "density_g_per_cm3": 7.01, "hydrostatic_bulk_modulus_GPa": 102, "bulk_modulus_bounds_GPa": [102, 104], "shear_modulus_bounds_GPa": [47.9, 50.4], "universal_anisotropy_index": 0.29, "bulk_over_shear_modulus": 2.1, "young_moduli_along_x_y_z_GPa": [135, 83.7, 116], "linear_compressibilities_along_x_y_z_per_TPa": [3.18, 4.62, 2.02], "longitudinal_sound_speed_km_per_s": 4.9, "transverse_sound_speed_km_per_s": 2.65, "mean_sound_speed_km_per_s": 2.96, "debye_temperature_K": 382, "minimum_lattice_thermal_conductivity_W_per_m_K": 1.1}, "measured": ["Measured: density 7.036 g/cm³ (orthorhombic, single crystal)."], "ground_state": {"method": "r²SCAN", "program": "dft", "energy_above_hull_meV_per_atom": 0, "magnetic_order": "none"}, "notes_on_the_results": {"notes": ["The remaining notes are on the crystal's structure and ground state.", "The ground state's band edges weren't searched for again with spin–orbit coupling, so its gap with that may be too wide.", "Without spin–orbit coupling, a wide gap in r²SCAN of an oxide of Bi is typically within about 10% of the measured edge of absorption."]}, "run_times": {"this_property": ["r²SCAN relaxation in a fixed cell for the elastic constants, 7 runs (48 atoms, 32 k-points): from 43 s (5 steps) to 2.9 min (7 steps) on 16 vCPUs, summing to 10 min."]}}